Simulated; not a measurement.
{"material": "amorphous SiO₂/largely crystalline HfO₂ with an oxide layer of 75% Tc and 25% B", "family": "dipole layers between amorphous silica and largely crystalline hafnia", "design": {"dopant": "B", "codopant": "Tc", "share": 75}, "added_cations_1e14_per_cm2": {"B": 1.81, "Tc": 5.44}, "method": "Learned potentials made this structure. NEP89 quenched the two films, and PET-MAD relaxed them, and then, with every mass set to 25 u, melted the middle of the stack at 5000 K, held it at 3200 K for 4.5 ps, cooled it to 1400 K in 9 ps and then to 100 K, and relaxed it. r²SCAN at 500 eV (PAW, Γ point, dipole correction) then relaxed it for up to 12 steps, towards 0.12 eV/Å. Atoms tagged 0 stayed where the potentials put them, and those tagged 2 moved as one body. The undoped stacks' and crystalline oxides' values were calculated beforehand in the DFT code, with the same PAW files. A threshold shift is the vacuum step of a blank, which is the same stack with a layer of HfO₂, less this stack's. In trials with Tc alone, no chain of bonds joined the silica to the hafnia in 8 of 11 cells. The shift of such a cell is that of two separate faces with the oxide between them, and not of a bonded gate stack.", "check_against_measurements": "This method missed its check: for six elements, differences between mean shifts were 0.32 V off, where 0.25 was allowed and predicting no change gives 0.44. That supports a large change's direction, and not its size. The other quantities are unchecked. No measured shift was compared for B. No measured shift was compared for Tc.", "limits": "There is no silicon channel, gate metal or fixed charge, and the layer was put at the interface by hand. The potentials have no explicit long-range electrostatics. PET-MAD's energies favour large dipoles more than r²SCAN's do, so it probably exaggerates differences between layers. The slab's free faces can set its gap. The melt's height is fixed by an assumed volume for each oxide, which the added thickness mostly repeats.", "note": "This is one small glass. Its step scatters from glass to glass by 0.6 to 1.2 V, depending on the layer, so only the mean of many is a prediction. A state's shares are as the DFT code divides it among the atoms, and another division would give other shares.", "zero_of_the_shifts": "The blank only adds HfO₂ to HfO₂, which should shift nothing, yet its vacuum step lies 0.26 ± 0.05 V from that of the stack with no layer, for an unknown cause. So the zero of these shifts is unsure by about that much, and those from the blank were mostly more negative than the measured ones.", "r2SCAN": {"vacuum_step_hafnia_less_silica_eV": -0.821, "slab_gap_eV": 0.787, "highest_filled_state_shares": {"O": 0.95, "Si": 0.0, "Hf": 0.04, "Tc": 0.0, "B": 0.0}, "lowest_empty_state_shares": {"O": 0.47, "Si": 0.01, "Hf": 0.0, "Tc": 0.5, "B": 0.01}, "threshold_shift_V": -1.107, "largest_force_left_eV_per_angstrom": 1.226, "dopants": {"B": {"effective_coordination_number": 2.96, "oxygen_bond_angstrom": 1.367, "share_of_its_oxygens_on_Si": 0.33, "share_of_its_oxygens_on_Hf": 0.33}, "Tc": {"effective_coordination_number": 3.89, "oxygen_bond_angstrom": 1.723, "share_of_its_oxygens_on_Si": 0.04, "share_of_its_oxygens_on_Hf": 0.38}}, "Si_O_Si_bridges": 46, "oxygens_on_one_Si": 4, "O_O_bonds": 0}, "structure_from_the_learned_potentials": {"cell_angstrom": [10.5, 10.5, 31.0], "elements": "O O O O Si O O Si Si Si O O Si O O O O Si Si O O O O O Si Si O Si O O O O O Si Si Si O Si Si Si Si O O O O O O Si O O O O O O O O O O Si Si Si O O Si O O Si O O O Si O O O O O Hf O O Hf O O O O Hf O O O O O O O Hf O Hf O Hf O O Hf O O Hf Hf Hf Hf O Hf Hf O O Hf O O Hf O O O O O O Hf Hf O Hf O O O O O Hf Hf Hf O O Hf O Hf O O Hf O O O O O O Tc O O O O O O O Tc O O O Tc O O O Tc O O O O Tc O B B O Tc O O", "tags": "10110100000110001001000101100101011111111000110110010101111011101001000121111222212212211111221112221112111221121212212121112112121222221221122211111111111111111111111111111111", "positions_angstrom": [[2.144, 6.702, 10.386], [8.428, 9.501, 7.208], [1.21, 2.617, 9.389], [0.883, 5.941, 12.541], [6.46, 1.243, 5.731], [7.366, 3.264, 11.286], [7.334, 5.438, 5.448], [0.918, 10.482, 6.246], [5.293, 10.36, 7.976], [8.407, 6.592, 5.907], [3.147, 2.494, 5.815], [8.853, 5.093, 12.319], [6.923, 8.226, 10.991], [2.041, 4.934, 5.785], [6.105, 4.55, 7.698], [6.341, 0.931, 7.324], [5.064, 10.32, 9.559], [0.314, 2.493, 8.058], [7.405, 8.448, 7.903], [1.714, 9.921, 9.956], [0.814, 1.424, 6.968], [8.409, 8.034, 5.076], [5.873, 8.886, 7.515], [4.727, 5.054, 10.041], [0.693, 5.272, 6.652], [5.09, 10.443, 11.174], [5.442, 1.456, 11.603], [3.574, 0.929, 5.86], [9.287, 2.164, 8.452], [5.44, 2.732, 9.371], [3.861, 0.274, 7.335], [3.668, 9.982, 11.741], [2.281, 0.068, 5.348], [0.5, 9.392, 9.012], [2.273, 6.581, 12.016], [10.338, 5.013, 11.728], [6.138, 5.098, 12.48], [0.828, 6.51, 9.429], [9.022, 1.141, 9.683], [7.502, 4.208, 12.617], [2.166, 10.445, 11.424], [7.872, 6.982, 7.399], [10.147, 10.115, 5.297], [5.003, 0.852, 5.062], [6.288, 9.513, 11.72], [0.054, 7.918, 9.454], [0.218, 3.897, 7.317], [6.42, 2.208, 10.548], [2.074, 1.542, 11.52], [9.927, 5.966, 5.881], [1.153, 6.205, 7.88], [5.762, 7.141, 10.987], [7.592, 0.254, 5.071], [2.263, 7.949, 12.888], [3.555, 4.084, 7.825], [7.451, 1.081, 9.964], [3.703, 5.902, 12.284], [7.339, 5.937, 20.583], [0.81, 2.344, 10.945], [6.264, 4.364, 6.066], [5.088, 5.751, 11.456], [9.673, 10.234, 9.305], [10.352, 5.427, 10.145], [4.898, 4.13, 8.739], [9.881, 1.583, 10.985], [6.743, 2.852, 5.617], [3.355, 4.049, 6.2], [0.587, 3.604, 11.876], [0.94, 9.397, 7.45], [4.732, 4.597, 5.511], [8.635, 9.6, 5.599], [7.5, 8.457, 9.521], [4.517, 9.512, 24.123], [9.887, 2.455, 20.792], [4.357, 1.245, 17.541], [3.363, 4.249, 22.354], [7.106, 3.579, 16.02], [7.286, 0.766, 25.883], [1.988, 9.51, 23.917], [0.746, 2.512, 25.505], [7.285, 7.768, 25.894], [5.779, 6.471, 18.399], [7.285, 4.261, 25.889], [4.842, 4.266, 25.931], [0.811, 9.099, 21.93], [4.842, 7.76, 25.934], [4.521, 2.514, 24.118], [8.348, 7.602, 22.264], [8.397, 0.822, 22.352], [5.969, 8.544, 21.573], [0.72, 4.154, 22.289], [0.551, 8.114, 18.786], [5.991, 2.513, 25.512], [9.764, 9.512, 24.126], [6.192, 6.596, 22.003], [2.675, 2.064, 15.458], [4.409, 2.622, 21.657], [4.844, 0.765, 25.934], [7.237, 6.021, 23.934], [5.989, 9.512, 25.515], [0.019, 8.235, 13.729], [7.543, 3.128, 19.705], [5.848, 1.172, 19.164], [0.74, 6.013, 25.508], [7.643, 2.624, 21.696], [7.817, 9.661, 21.395], [7.466, 0.01, 19.636], [3.402, 7.763, 24.403], [5.985, 6.014, 25.515], [4.68, 5.933, 20.83], [3.426, 7.733, 22.299], [8.65, 7.764, 24.416], [8.642, 4.328, 22.338], [7.235, 9.514, 23.93], [9.397, 5.954, 21.41], [4.52, 6.015, 24.115], [10.098, 4.266, 25.936], [2.184, 2.362, 20.865], [2.039, 7.766, 25.881], [3.191, 7.982, 18.071], [9.766, 6.016, 24.122], [2.631, 5.966, 21.592], [4.106, 9.568, 21.356], [0.631, 0.843, 22.508], [3.406, 4.264, 24.4], [8.794, 3.503, 16.981], [6.016, 3.908, 21.818], [1.992, 2.515, 23.917], [0.704, 7.03, 21.711], [2.039, 4.26, 25.874], [5.966, 4.626, 19.584], [3.407, 0.763, 24.4], [8.653, 4.265, 24.414], [10.099, 0.764, 25.934], [9.768, 2.516, 24.122], [0.744, 9.51, 25.507], [4.668, 10.222, 19.632], [8.656, 0.764, 24.412], [2.039, 0.761, 25.871], [9.193, 0.454, 15.874], [9.572, 3.397, 18.766], [1.989, 6.019, 23.921], [10.096, 7.761, 25.938], [7.241, 2.519, 23.928], [3.689, 0.782, 22.332], [6.02, 4.069, 17.636], [1.445, 5.714, 17.542], [1.626, 7.54, 17.63], [9.73, 1.196, 18.438], [5.554, 7.975, 16.139], [8.202, 7.878, 11.988], [7.626, 3.529, 14.038], [1.246, 8.225, 16.134], [1.04, 3.629, 18.528], [1.106, 9.949, 12.563], [8.608, 0.301, 17.447], [9.662, 5.181, 19.656], [2.218, 9.478, 20.741], [4.285, 10.402, 15.065], [0.809, 2.458, 21.844], [6.032, 1.346, 21.321], [5.473, 2.448, 15.256], [8.6, 9.143, 17.681], [8.802, 8.79, 13.462], [8.689, 10.413, 13.159], [4.712, 2.938, 19.72], [7.892, 8.378, 14.788], [2.158, 5.372, 19.779], [5.557, 6.388, 16.664], [7.028, 1.182, 17.324], [1.176, 8.719, 13.1], [1.554, 4.862, 18.672], [4.071, 5.734, 16.23], [4.174, 1.403, 15.822], [6.864, 5.62, 15.704], [9.706, 9.392, 20.936]]}, "structure_after_r2SCAN": {"cell_angstrom": [10.5, 10.5, 31.0], "elements": "O O O O Si O O Si Si Si O O Si O O O O Si Si O O O O O Si Si O Si O O O O O Si Si Si O Si Si Si Si O O O O O O Si O O O O O O O O O O Si Si Si O O Si O O Si O O O Si O O O O O Hf O O Hf O O O O Hf O O O O O O O Hf O Hf O Hf O O Hf O O Hf Hf Hf Hf O Hf Hf O O Hf O O Hf O O O O O O Hf Hf O Hf O O O O O Hf Hf Hf O O Hf O Hf O O Hf O O O O O O Tc O O O O O O O Tc O O O Tc O O O Tc O O O O Tc O B B O Tc O O", "tags": "10110100000110001001000101100101011111111000110110010101111011101001000121111222212212211111221112221112111221121212212121112112121222221221122211111111111111111111111111111111", "positions_angstrom": [[2.153, 6.708, 10.36], [8.428, 9.501, 7.208], [1.183, 2.611, 9.407], [0.905, 5.924, 12.506], [6.46, 1.243, 5.731], [7.368, 3.357, 10.993], [7.334, 5.438, 5.448], [0.918, 10.482, 6.246], [5.293, 10.36, 7.976], [8.407, 6.592, 5.907], [3.147, 2.494, 5.815], [8.809, 5.136, 12.241], [7.027, 8.242, 11.03], [2.041, 4.934, 5.785], [6.105, 4.55, 7.698], [6.341, 0.931, 7.324], [5.048, 10.324, 9.552], [0.314, 2.493, 8.058], [7.405, 8.448, 7.903], [1.703, 9.912, 9.963], [0.814, 1.424, 6.968], [8.409, 8.034, 5.076], [5.873, 8.886, 7.515], [4.775, 5.075, 10.032], [0.693, 5.272, 6.652], [5.082, 10.443, 11.166], [5.495, 1.454, 11.572], [3.574, 0.929, 5.86], [9.287, 2.164, 8.452], [5.354, 2.685, 9.318], [3.861, 0.274, 7.335], [3.649, 10.021, 11.734], [2.281, 0.068, 5.348], [0.498, 9.384, 9.01], [2.286, 6.597, 11.99], [10.324, 5.024, 11.712], [6.087, 4.924, 12.499], [0.828, 6.512, 9.424], [9.009, 1.127, 9.663], [7.519, 4.137, 12.428], [2.135, 10.449, 11.431], [7.872, 6.982, 7.399], [10.147, 10.115, 5.297], [5.003, 0.852, 5.062], [6.24, 9.469, 11.704], [0.046, 7.912, 9.444], [0.218, 3.897, 7.317], [6.407, 2.192, 10.446], [2.026, 1.544, 11.542], [9.927, 5.966, 5.881], [1.153, 6.205, 7.88], [6.007, 7.028, 11.092], [7.592, 0.254, 5.071], [2.209, 7.976, 12.829], [3.555, 4.084, 7.825], [7.433, 1.043, 9.904], [3.753, 5.985, 12.25], [7.354, 4.923, 20.262], [0.76, 2.335, 10.961], [6.264, 4.364, 6.066], [5.148, 5.726, 11.471], [9.678, 10.234, 9.28], [10.368, 5.412, 10.126], [4.898, 4.13, 8.739], [9.84, 1.555, 10.986], [6.743, 2.852, 5.617], [3.355, 4.049, 6.2], [0.499, 3.584, 11.895], [0.94, 9.397, 7.45], [4.732, 4.597, 5.511], [8.635, 9.6, 5.599], [7.513, 8.469, 9.521], [4.531, 8.504, 23.686], [9.938, 1.443, 20.375], [4.449, 0.493, 17.07], [3.388, 3.236, 21.92], [7.194, 3.036, 15.642], [7.3, -0.243, 25.446], [2.002, 8.502, 23.48], [0.76, 1.504, 25.068], [7.3, 6.76, 25.457], [5.96, 5.685, 18.188], [7.3, 3.253, 25.452], [4.857, 3.258, 25.494], [0.772, 8.119, 21.513], [4.856, 6.752, 25.497], [4.535, 1.506, 23.681], [8.34, 6.627, 21.851], [8.434, -0.189, 21.915], [5.975, 7.583, 21.062], [0.765, 3.157, 21.868], [0.63, 7.323, 17.999], [6.005, 1.504, 25.075], [9.778, 8.503, 23.689], [6.161, 5.663, 21.605], [2.934, 1.69, 15.063], [4.439, 1.612, 21.232], [4.858, -0.244, 25.497], [7.251, 5.013, 23.497], [6.004, 8.504, 25.078], [-0.019, 8.254, 13.758], [7.548, 2.108, 19.272], [5.885, 0.216, 18.726], [0.755, 5.004, 25.071], [7.672, 1.611, 21.272], [7.828, 8.675, 20.954], [7.541, -0.946, 19.17], [3.417, 6.754, 23.966], [5.999, 5.005, 25.078], [4.716, 4.916, 20.429], [3.488, 6.72, 21.857], [8.664, 6.756, 23.979], [8.697, 3.301, 21.91], [7.25, 8.506, 23.493], [9.392, 4.968, 21.014], [4.534, 5.006, 23.678], [10.112, 3.258, 25.499], [2.206, 1.347, 20.448], [2.053, 6.757, 25.444], [3.3, 6.796, 18.298], [9.78, 5.008, 23.685], [2.636, 4.958, 21.185], [4.072, 8.568, 20.84], [0.649, -0.179, 22.096], [3.42, 3.255, 23.963], [8.833, 2.602, 16.572], [6.046, 2.87, 21.414], [2.007, 1.507, 23.48], [0.716, 6.036, 21.28], [2.053, 3.251, 25.437], [5.99, 3.667, 19.218], [3.422, -0.246, 23.963], [8.668, 3.256, 23.978], [10.113, -0.244, 25.497], [9.782, 1.508, 23.685], [0.758, 8.502, 25.07], [4.663, 9.301, 19.151], [8.67, -0.244, 23.975], [2.053, -0.248, 25.434], [9.302, -0.691, 15.492], [9.572, 2.415, 18.372], [2.004, 5.011, 23.484], [10.111, 6.752, 25.501], [7.255, 1.51, 23.491], [3.728, -0.246, 21.881], [6.065, 3.277, 17.254], [1.556, 4.749, 17.167], [1.951, 6.54, 17.303], [9.761, 0.139, 18.034], [5.562, 7.423, 16.095], [8.357, 8.096, 12.007], [7.74, 3.218, 13.69], [2.21, 7.206, 15.76], [1.018, 2.638, 18.084], [1.04, 9.956, 12.548], [8.627, -0.796, 17.124], [9.662, 4.173, 19.262], [2.171, 8.495, 20.314], [4.232, 9.866, 14.522], [0.852, 1.453, 21.448], [6.078, 0.331, 20.87], [5.764, 1.696, 14.861], [8.57, 8.053, 17.363], [8.758, 8.93, 13.62], [8.339, 10.494, 13.2], [4.753, 1.965, 19.306], [7.619, 8.28, 14.606], [2.155, 4.294, 19.412], [5.646, 5.799, 16.485], [7.092, 0.057, 16.903], [1.109, 8.72, 13.086], [1.584, 3.849, 18.266], [4.181, 5.084, 16.048], [4.326, 0.809, 15.371], [6.995, 5.113, 15.524], [9.696, 8.358, 20.457]]}, "run_times": ["melt and quench of 2 cells with the learned potential PET-MAD, 64 runs (176 atoms): 3,810 to 7,221 s each on 4 vCPUs (AMD EPYC).", "r²SCAN relaxation, 127 runs (176 atoms): 197 to 989 s each on 16 vCPUs (AMD EPYC, Intel Xeon).", "HSE06 single point, 3 runs (176 atoms): 1,290 to 1,454 s each on 16 vCPUs (AMD EPYC, Intel Xeon)."]}